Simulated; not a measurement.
{"formula": "Ti3O5(OH)2", "space_group": "C2/m", "property": "relaxed structure and ground state", "method": {"name": "r²SCAN+D4", "program": "dft", "in_general": "The crystal is relaxed with density functional theory in a plane-wave PAW code, using r²SCAN+D4, with spin. That is r²SCAN, a meta-GGA functional, with the D4 correction for dispersion forces. DFT starts from a learned potential's guess (PET-MAD or PET-OMat) where that lies near the starting structure, and from the starting structure too where the guess goes far. A few collinear magnetic orders are tried wherever a moment survives, and the relaxation keeps the starting symmetry unless such an order lowers it. All this is at 0 K, for perfectly ordered crystals, without zero-point energy, spin–orbit coupling or a Hubbard U. D4 adds an attraction between pairs of atoms, whose strength goes by their elements, their numbers of neighbours and their estimated charges, and a term for triples. For many elements the pairs' strength can change abruptly with the number of neighbours, which put steps of up to 40 meV per atom in the energies of their measured crystals as we scaled the cells. Such steps turned up with Be, Na, Mg, K, Ca, Cr, Mn, Fe, Co, Ni, Rb, Sr, Tc, Ru, Pd, In, Sn, Cs, Ba, Eu, Re, Os, Tl and Pb, though seldom with some of them. Smaller ones, of up to about 7 meV per atom, also turned up with some of the other elements, most often Mo and W."}, "values": {"volume_Å3_per_atom": 11.46, "density_g_per_cm3": 3.11, "formation_energy_eV_per_atom": -2.717, "band_gap_eV": 3.56, "least_direct_gap_eV": 3.61, "magnetic_order": "none"}, "structure": {"cell": {"a": 15.855, "b": 3.724, "c": 9.418, "beta": 98.49}, "sites": [["Ti", "4i", 0.1233, 0, 0.3485], ["Ti", "4i", 0.1738, 0, 0.0164], ["Ti", "4i", 0.2286, 0, 0.7158], ["O", "4i", 0.0139, 0, 0.3568], ["O", "4i", 0.0787, 0, 0.1156], ["O", "4i", 0.1335, 0, 0.8315], ["O", "4i", 0.1697, 0, 0.5445], ["O", "4i", 0.2393, 0, 0.2445], ["O", "4i", 0.2935, 0, 0.955], ["O", "4i", 0.3463, 0, 0.6701], ["H", "4i", 0.0175, 0, 0.103], ["H", "4i", 0.0432, 0, 0.6985]], "relaxed_in": "r²SCAN+D4", "starting_structure": "a calculated one from the Materials Project", "before_relaxation": {"space_group": "C2/m", "cell": {"a": 16.74, "b": 3.778, "c": 9.507, "beta": 100.28}, "sites": [["Ti", "4i", 0.1271, 0, 0.3397], ["Ti", "4i", 0.1771, 0, 0.007], ["Ti", "4i", 0.2311, 0, 0.7113], ["O", "4i", 0.0217, 0, 0.3448], ["O", "4i", 0.0868, 0, 0.1059], ["O", "4i", 0.1393, 0, 0.8204], ["O", "4i", 0.1746, 0, 0.5368], ["O", "4i", 0.2386, 0, 0.2476], ["O", "4i", 0.2925, 0, 0.9601], ["O", "4i", 0.3452, 0, 0.6755], ["H", "4i", 0.0282, 0, 0.0948], ["H", "4i", 0.037, 0, 0.6942]]}}, "notes_on_the_results": {"notes": ["Relaxed Ti₃O₅(OH)₂: space group C2/m, 24 atoms in the primitive cell, 11.46 Å³ per atom, 3.11 g/cm³", "Neighbours: Ti1 has 6 O (4 at 1.75 to 1.94 and 2 at 2.20 to 2.21 Å) [TiO₆ octahedron, uneven bonds, angles 74 to 105°]. Ti2 has 6 O at 1.76 to 2.24 Å [TiO₆ octahedron, uneven bonds, angles 78 to 107°]. Ti3 has 6 O (1 at 1.74, 4 at 1.95 to 1.99 and 1 at 2.33 Å) [TiO₆ octahedron, uneven bonds, angles 74 to 105°]. O1 has 1 H at 0.98 Å and 1 Ti at 1.75 Å. O2 has 1 H at 0.96 Å and 2 Ti at 1.89 and 2.20 Å (Ti–O–Ti 109°). O3 has 1 H at 1.76 Å on another atom and 2 Ti at 1.76 and 1.99 Å (Ti–O–Ti 110°). O4 has 2 Ti at 1.74 and 1.88 Å (171° apart). O5 has 4 Ti (2 at 1.95, 1 at 2.21 and 1 at 2.24 Å, the nearest two 145° apart). O6 has 4 Ti (2 at 1.94, 1 at 2.06 and 1 at 2.33 Å). O7 has 3 Ti (2 at 1.94 and 1 at 1.98 Å). H1 has 1 O at 0.96 Å, and faces 1 O at 2.37 Å (O–H···O 128°). H2 has 1 O at 0.98 Å, and faces 1 O at 1.76 Å (O–H···O 167°). The shortest Ti–Ti distance is 3.08 Å.", "The strongest bonds, judged by their lengths, form layers, and the shortest contact between those is O–H at 1.76 Å. Between atoms other than H it is O–O at 2.72 Å.", "DFT ends in this structure both from the starting structure and from a learned potential's guess.", "Formation energy: −2.717 eV per atom, from ω-Ti (space group P6/mmm; r²SCAN+D4 puts this form 18 meV per atom lower than hcp Ti), O₂ molecules and H₂ molecules.", "Magnetism: no moments survive from a start with parallel spins.", "Band gap (r²SCAN+D4): 3.56 eV, indirect, from a point near k = (0.22, 0.14, 0.2) to the zone-boundary point k = (1, 0, 0). The least direct gap is 3.61 eV, at a point near k = (0.3, 0, 0.2). Here k is in the reciprocal axes of the conventional cell."]}, "run_times": {"this_calculation": ["r²SCAN+D4 single point, 2 runs (24 atoms, 36 k-points, spin-polarised): 19 to 21 s each on 4 vCPUs (AMD EPYC).", "r²SCAN+D4 relaxation, 4 runs (24 atoms): from 5 s (24 k-points, 5 steps) to 10 s (24 k-points, 8 steps) on 16 vCPUs, summing to 31 s.", "r²SCAN+D4 single point with band energies, 2 runs (24 atoms, 36 k-points): 6 s (bands at 89 k-points) and 9 s (bands at 46 k-points) on 16 vCPUs.", "Together these used 15 vCPU-minutes."]}}